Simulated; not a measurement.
{"formula": "Yb2Co12P7", "space_group": "P-6", "property": "a calculation that gave no result", "of": {"calculation": "small strains"}, "method": {"name": "small strains, for the crystal as relaxed in r²SCAN", "program": "The DFT code for the ground state"}, "notes": ["The remaining notes are on the crystal's structure and ground state.", "r²SCAN binds trivalent Yb too weakly, by about 0.6 eV for each Yb atom beyond its usual error, and divalent YbCl₂ by 0.4, in our tests against measurement. It also puts Yb's filled 4f levels too high, which narrows the gap of a compound of divalent Yb or closes it.", "r²SCAN can give a metal moments that are too large, or that the real one lacks, and can choose the wrong order."], "caution": "The crystal's structure or ground state is in some doubt; see the notes after the results.", "structure": {"cell": {"a": 8.9, "c": 3.588}, "sites": [["Yb", "1a", 0, 0, 0], ["Yb", "1d", "1/3", "2/3", 0.5], ["Co", "3j", 0.0934, 0.3909, 0], ["Co", "3j", 0.3931, 0.2167, 0], ["Co", "3k", 0.0513, 0.7649, 0.5], ["Co", "3k", 0.5459, 0.1225, 0.5], ["P", "1e", "2/3", "1/3", 0], ["P", "3j", 0.0808, 0.6339, 0], ["P", "3k", 0.2612, 0.0432, 0.5]], "relaxed_in": "r²SCAN", "starting_structure": "a measured one from the Crystallography Open Database"}, "ground_state": {"method": "r²SCAN", "program": "dft", "energy_above_hull_meV_per_atom": 0, "magnetic_order": "ferromagnetic"}, "notes_on_the_results": {"notes": ["A strained cell's calculation didn't finish.", "The remaining notes are on the crystal's structure and ground state.", "Spin–orbit coupling takes the ground state's density of states at the Fermi level from 0.46 to 0.76 per eV per atom. So large a change may come from a sharp peak, and is then unreliable."]}, "run_times": {"this_calculation": ["r²SCAN relaxation in a fixed cell for the elastic constants, 2 runs (21 atoms, 882 k-points, spin-polarised, 5 steps): 18 to 21 min each on 16 vCPUs (AMD EPYC).", "r²SCAN relaxation in a fixed cell for the elastic constants (21 atoms, 882 k-points, spin-polarised, 5 steps): 57 min on 32 vCPUs (AMD EPYC).", "r²SCAN relaxation in a fixed cell for the elastic constants, unfinished (21 atoms, 882 k-points, spin-polarised): 8.4 h on 16 vCPUs (AMD EPYC).", "Together these used 175 vCPU-hours."]}}